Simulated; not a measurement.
{"formula": "Ti12PtIn3", "space_group": "P4/mmm", "property": "plasma frequency and Fermi velocity", "method": {"name": "r²SCAN", "program": "The DFT code and BoltzTraP2 26.3.1", "known_error": "In our tests on 28 metals, its plasma frequencies missed the measured ones by 13% in the median and were mostly too high, most of all in the magnets Fe and FeSn, at 1.7 and 2.6 times the measured."}, "notes": ["BoltzTraP2 interpolated the bands from 198 irreducible k-points. The sums over the Fermi surface are at 300 K, without spin–orbit coupling. The plasma frequency is Drude's, unscreened. All electrons are taken to have one mean free path λ, which isn't calculated. Correlations that make electrons heavier are left out.", "These are the figures of the magnetic order that is given, and can change much with that order.", "The remaining notes are on the crystal's structure and ground state.", "r²SCAN can give a metal moments that are too large, or that the real one lacks, and can choose the wrong order."], "values": {"plasma_frequency_eV": 2.09, "rms_fermi_velocity_1e5_m_per_s": 2.51, "resistivity_times_mean_free_path_1e-16_ohm_m2": 30.0, "lowest_plasma_frequency_eV": 1.37, "highest_plasma_frequency_eV": 2.38, "resistivity_times_mean_free_path_along_best_axis_1e-16_ohm_m2": 23.6, "resistivity_times_mean_free_path_along_worst_axis_1e-16_ohm_m2": 66.0, "spin_polarisation_of_current_percent": 61}, "structure": {"cell": {"a": 4.236, "c": 16.118}, "sites": [["Ti", "1a", 0, 0, 0], ["Ti", "1b", 0, 0, 0.5], ["Ti", "2g", 0, 0, 0.2389], ["Ti", "4i", 0, 0.5, 0.1117], ["Ti", "4i", 0, 0.5, 0.3702], ["Pt", "1c", 0.5, 0.5, 0], ["In", "1d", 0.5, 0.5, 0.5], ["In", "2h", 0.5, 0.5, 0.2425]], "relaxed_in": "r²SCAN", "starting_structure": "a calculated one from the Alexandria database"}, "ground_state": {"method": "r²SCAN", "program": "dft", "energy_above_hull_meV_per_atom": 43, "magnetic_order": "ferromagnetic"}, "notes_on_the_results": {"notes": ["The plasma frequency is 2.38 eV in the ab plane and 1.37 along c, with a root mean square of 2.09.", "The resistivity times λ is 23.6 × 10⁻¹⁶ Ω m² in the ab plane and 66.0 along c, with a harmonic mean of 30.0.", "The mean plasma frequency is 1.88 eV for the majority spin and 0.92 eV for the minority spin, which add in squares. In these sums the two spins have 0.33 and 0.15 states per eV and atom, with root-mean-square velocities of 2.70 and 2.01 × 10⁵ m/s. With one relaxation time, the current's spin polarisation is 61%, in favour of the majority spin."]}, "run_times": {"this_property": ["r²SCAN single point with band energies, 5 runs (16 atoms, 968 k-points, spin-polarised): from 37 s (bands at 40 k-points) to 74 s (bands at 320 k-points) on 16 vCPUs (AMD EPYC), summing to 4.5 min.", "BoltzTraP2, band interpolation and Boltzmann transport, 3 runs (16 atoms): from 6 s (27 bands, 40 irreducible k-points) to 11 s (28 bands, 198 irreducible k-points) on 4 vCPUs (Intel Xeon), summing to 23 s.", "Together these used 73 vCPU-minutes."]}}